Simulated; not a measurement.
{"formula": "Na2PbPuCl8", "space_group": "P2/m", "property": "magnetic ground state among collinear orders", "method": {"name": "r²SCAN+U (U = 1 eV on Pu)", "program": "dft", "known_error": "Our tests don't give its error for the magnetic order of a compound of Np or Pu, and it can choose the wrong order, or give one to a crystal that really has none."}, "notes": ["The moments are spins alone, and a site's is that within a sphere whose radius is about 0.4 of its atom's shortest bond.", "The values with spin–orbit coupling rest on a further run, with no atom moved and the spins started along c. All the others leave it out. A small change in an actinide's spin doesn't show that the coupling matters little.", "The moments on plutonium are the spins alone, without the orbital moment, which opposes the spin and is usually as large or larger. The real moments on plutonium, and their order, may be quite different, or they may vanish.", "Without spin–orbit coupling, the gap in r²SCAN+U of a compound of Pb, Bi or Po can be far wider than the real one, as it is in PbTe and Bi₂Te₃."], "caution": "Some of these results are doubtful; see the notes after them.", "structure": {"cell": {"a": 6.42, "b": 8.505, "c": 6.46, "beta": 92.27}, "sites": [["Na", "2i", 0, 0.2408, 0], ["Pb", "1g", 0.5, 0, 0.5], ["Pu", "1h", 0.5, 0.5, 0.5], ["Cl", "2m", 0.2324, 0, 0.1532], ["Cl", "2n", 0.2398, 0.5, 0.1806], ["Cl", "4o", 0.2712, 0.2776, 0.657]], "relaxed_in": "r²SCAN+U (U = 1 eV on Pu)", "starting_structure": "a calculated one from the Alexandria database"}, "values": {"magnetic_order": "ferromagnetic", "kind_of_order_is_decided_in_this_method": false, "net_moment_μB_per_formula_unit": 4.0, "magnetisation_T": 0.13, "site_moments_μB": {"Pu": 3.89}, "with_spin_orbit": {"sizes_of_spin_moments_μB": {"Pu": 3.7}, "net_spin_moment_μB_per_formula_unit": 3.86}, "without_it_on_the_same_k_points": {"sizes_of_spin_moments_μB": {"Pu": 3.89}, "net_spin_moment_μB_per_formula_unit": 4.0}, "list_of_orders": [{"order": "spins opposed in none of the Pu–Pu pairs at 6.42 Å, none at 6.46 Å and all at 8.51 Å", "energy_meV_per_magnetic_atom": -2.3}, {"order": "spins opposed in all of the Pu–Pu pairs at 6.42 Å, all at 6.46 Å and all at 8.51 Å", "energy_meV_per_magnetic_atom": -1.9}, {"order": "spins opposed in none of the Pu–Pu pairs at 6.42 Å, all at 6.46 Å and all at 8.51 Å", "energy_meV_per_magnetic_atom": -1.8}, {"order": "spins opposed in all of the Pu–Pu pairs at 6.42 Å, none at 6.46 Å and all at 8.51 Å", "energy_meV_per_magnetic_atom": -1.7}, {"order": "parallel spins", "energy_meV_per_magnetic_atom": 0}]}, "ground_state": {"method": "r²SCAN+U", "program": "dft", "energy_above_hull_meV_per_atom": 42}, "notes_on_the_results": {"notes": ["By their coarse meshes of k-points, the list's energies can be several meV off.", "The magnetic order is undecided, since the lowest states are too close to rank with confidence. One of them has opposed spins and no net moment, and the values are for another.", "No state is clearly lower than this one, of those found from eight collinear starts. The list's distances and energies, per Pu, are from rougher runs with fewer k-points, on the structure relaxed from parallel spins. With the full k-points, and relaxed only where that promised a gain, the best other state lies 0.2 meV per Pu lower. That is so slight that parallel spins are shown by convention. The list leaves out further states, from −1.6 up.", "The electrons with a U may settle in several states, and this is the lowest that a search found in this cell."]}}